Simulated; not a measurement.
{"formula": "BaPd6Sb4", "space_group": "P-6m2", "property": "optical response and colour of a metal", "method": {"name": "r²SCAN", "program": "dft", "known_error": "In our tests on 21 metals, its reflectance near 633 nm missed the measured one by 4 percentage points in the median, but by 19 to 28 in copper, TiN and AuAl₂, and in an earlier test by 38 in VN."}, "notes": ["The spectrum is that of independent particles, without local fields or spin–orbit coupling. The free electrons' damping isn't calculated, but taken as 0.1 eV. The transitions between bands are smeared by 0.1 eV, and their lifetimes, which would smooth peaks and dips, are left out.", "A reflectance is a flat surface's at normal incidence, and the colour is that of its mirror reflection in daylight. They and ε are means over polarisations. The film is free-standing and has that mean ε, and the sunlight is AM1.5G. The sphere is far smaller than the wavelength, and a value for a range is a mean over photon energy.", "The lowest plasmon is taken as the first energy at which ε₁ rises through zero with an ε₂ under 2, or under 5 if that zero is sharp. The strongest peak of energy loss can lie far higher. Over 8 eV ε₁ often grazes zero, so the plasmon can be many eV wide, and another zero could have counted. Its energy hasn't been tested against measurement."], "structure": {"cell": {"a": 7.707, "c": 4.35}, "sites": [["Ba", "1a", 0, 0, 0], ["Pd", "3j", 0.5403, 0.4597, 0], ["Pd", "3k", 0.2072, 0.7928, 0.5], ["Sb", "1c", "1/3", "2/3", 0], ["Sb", "3k", 0.8067, 0.1933, 0.5]], "relaxed_in": "r²SCAN", "starting_structure": "a calculated one from the Alexandria database"}, "values": {"unscreened_plasma_energy_of_free_electrons_eV": 3.89, "least_unscreened_plasma_energy_over_polarisations_eV": 3.55, "polarisation_of_plasmon_and_onset": "along c", "lowest_plasmon_eV": 13.18, "interband_onset_eV": null, "reflectance_percent": {"450 nm": 39, "550 nm": 45, "633 nm": 55, "650 nm": 57}, "permittivity_at_633_nm": {"ε1": -5.3, "ε2": 11}, "interband_ε2": {"0.5 eV": 100, "0.75 eV": 59, "1 eV": 26, "1.25 eV": 26, "1.5 eV": 19, "2 eV": 10, "3 eV": 9.4, "5 eV": 7.1}, "plasmonic_quality_−ε1/ε2_at_633_nm": 0.49, "colour_CIELAB": {"L*": 74, "a*": 5, "b*": 7, "C*": 9}, "sunlight_absorbed_by_an_opaque_piece_percent": 40, "daylight_through_a_10_nm_film_percent": 41, "width_of_hyperbolic_range_eV": 0.0, "absorption_of_a_small_sphere_in_water_um2_per_um3": {"400 to 700 nm": 24, "700 to 1350 nm": 6.0}, "mean_interband_ε2_from_800_to_2500_nm": 41}, "ground_state": {"method": "r²SCAN", "program": "dft", "energy_above_hull_meV_per_atom": 73, "magnetic_order": "none"}, "notes_on_the_results": {"notes": ["The free electrons' plasma energy is 3.89 eV (3.5 across c and 4.5 along c). The plasmon is given for light polarised along c, where the crystal conducts best. That polarisation's ε₁ first rises through zero at 2.17 eV, but with an ε₂ of 8.5 that is too damped to count as a plasmon. The lowest zero that is sharp, or has little loss, is the plasmon at 13.18 eV.", "For light polarised along c, the ε₂ of the transitions between bands is already over 1 at 0.3 eV, the lowest energy that is looked at, so no onset is given. A clear window, in which it stays under 1 just above the plasmon, is looked for only where the plasmon lies under 5 eV.", "At 633 nm, by axis, ε is −7.0 + 12i across c and −1.8 + 8.1i along c. Depending on the polarisation, it reflects 60% across c and 44% along c, a contrast of 16 points.", "The absorption of a small sphere of it in water has no strong, clear peak between 0.5 and 5 eV, but rises to 64 μm² per μm³ by 5 eV. The sphere's plasmon needs ε₁ near −3.5 and a small ε₂.", "From 2.18 eV to 2.69 eV, ε₁ is negative for one polarisation and positive for another, and that is the widest of several such stretches. But to count as hyperbolic it has to be larger in size than ε₂ in both, and no such range is 0.05 eV wide. Within that stretch it comes nearest at 2.36 eV, where ε is −1.9 + 9.8i across c and 1.6 + 8.4i along c."]}, "run_times": {"this_property": ["r²SCAN single point with independent-particle optics (11 atoms, 360 k-points, 191 bands, k·p interpolation between the k-points): 3.3 min on 4 vCPUs (Intel Xeon)."]}}